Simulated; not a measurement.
{"formula": "Sn0.857Pt0.143Se2", "space_group": "P-3m1", "property": "random alloy", "of": {"alloy": "Sn1-xPtxSe2", "x": 0.143}, "method": {"name": "r²SCAN+rVV10 on a special quasirandom cell of 63 atoms, at 0 K and without the entropy of mixing; the gap is HSE06's without spin–orbit coupling, from that cell's highest filled level to its lowest empty one", "program": "The DFT code, and icet 4.0 for the arrangement", "known_error": "In our tests on nine compounds of Pd, Pt or Ir without moments, none an oxide, fluoride or chloride, HSE06 missed the measured gap by 0.3 eV on average, either way."}, "notes": ["The gap is that of one small arrangement, whose outermost levels may lie on a few atoms, so it can differ in a larger cell.", "In our tests two codes' mixing energies differed by up to 1.3 meV per atom, which here would be 0.03 eV in the interaction parameter.", "Spin–orbit coupling is left out, which may narrow the gap.", "The cell holds only 3 Pt atoms, so it is a rough stand-in for a random alloy.", "The distances are means over each shared site's 6 nearest atoms.", "The formation energy is relative to fcc Pt, grey Sn and trigonal Se."], "structure": {"cell": {"a": 3.804, "c": 6.165}, "sites": [[{"Sn": 0.857, "Pt": 0.143}, "1a", 0, 0, 0], ["Se", "2d", "1/3", "2/3", 0.2496]], "relaxed_in": "r²SCAN+rVV10", "starting_structure": "one between the relaxed SnSe2 and PtSe2, both begun in the structure of SnSe2, which is a measured one from the Crystallography Open Database"}, "values": {"band_gap_eV": 1.39, "mixing_energy_meV_per_atom": -10.6, "interaction_parameter_eV_per_shared_site": -0.261, "formation_energy_eV_per_atom": -0.454, "density_g_per_cm3": 6.18, "volume_Å3_per_atom": 25.76, "volume_above_vegards_law_percent": 0.8, "mean_nearest_neighbour_distances_Å": {"Sn–Se": 2.71, "Pt–Se": 2.52}}, "ground_state": {"method": "r²SCAN+rVV10", "program": "dft", "energy_above_hull_meV_per_atom": 0}, "notes_on_the_results": {"notes": ["Among measured and predicted phases the hull is of SnSe2 (P-3m1) and PtSnSe4 (P-1), and lies 8 meV per atom below the end members in this structure, from which the mixing energy is taken. The alloy lies below that hull.", "Neither end member was found to have moments, and the cell was calculated without spin. Another cell, which was started with parallel spins on Pt, gave a mixing energy of −10.6 meV per atom, at x = 0.143.", "The structure is the supercell's average, in SnSe2's symmetry, and the atoms lie up to 0.21 Å from its sites. A learned potential took the relaxation's first steps, and DFT finished it."]}, "run_times": {"this_property": ["r²SCAN+rVV10 single point, 2 runs (3 atoms): 3 s (196 k-points) and 4 s (144 k-points, spin-polarised) on 4 vCPUs.", "r²SCAN+rVV10 relaxation, 2 runs (3 atoms): 6 s (144 k-points, 6 steps) and 9 s (576 k-points, 4 steps) on 4 vCPUs.", "r²SCAN+rVV10 single point with band energies, 3 runs (3 atoms, 320 k-points): from 4 s (bands at 36 k-points) to 5 s (bands at 62 k-points) on 4 vCPUs, summing to 14 s.", "r²SCAN+rVV10+SOC single point with band energies (3 atoms, 196 k-points, bands at 13 k-points): 6 s on 4 vCPUs (Intel Xeon 6975P-C).", "The learned potential PET-MAD, first guess at the structure, which DFT may not use (3 atoms): 13 s on 4 vCPUs (AMD EPYC).", "r²SCAN+rVV10 single point, 5 runs (3 atoms): from 6 s (144 k-points, spin-polarised) to 8 s (700 k-points, spin-polarised, light settings) on 4 vCPUs (AMD EPYC), summing to 33 s.", "r²SCAN+rVV10 single point, 2 runs (63 atoms, 80 k-points): 4.0 to 5.1 min each on 16 vCPUs (AMD EPYC).", "r²SCAN+rVV10 relaxation, 4 runs (3 atoms): from 8 s (245 k-points, 6 steps) to 14 s (700 k-points, 8 steps) on 4 vCPUs (AMD EPYC), summing to 43 s.", "r²SCAN+rVV10 relaxation, 4 runs: from 14 s (3 atoms, 3,888 k-points, 6 steps) to 9.1 min (63 atoms, 36 k-points, spin-polarised, 7 steps) on 16 vCPUs (AMD EPYC), summing to 22 min.", "r²SCAN+rVV10 single point with band energies, 2 runs (3 atoms, 864 k-points): 7 s (bands at 14 k-points) and 12 s (bands at 389 k-points) on 4 vCPUs (AMD EPYC).", "r²SCAN+rVV10 single point with band energies, 5 runs: from 10 s (3 atoms, 864 k-points, bands at 1,251 k-points) to 6.6 min (63 atoms, 8 k-points, bands at 96 k-points) on 16 vCPUs (AMD EPYC), summing to 15 min.", "The learned potential PET-OMat, relaxations of the shaken end members, with the choice of their supercell (63 atoms): 53 s on 4 vCPUs (AMD EPYC).", "icet and the learned potential PET-OMat, search for a special quasirandom structure, and its relaxation to start DFT from (63 atoms): 46 s on 4 vCPUs (AMD EPYC).", "HSE06 single point with band energies (63 atoms, 4 k-points, bands at 3 k-points): 3.9 min on 32 vCPUs (AMD EPYC).", "Together these used 15 vCPU-hours.", "Of these, the runs added for a random alloy's supercell (methods run: r²SCAN+rVV10, a learned potential, HSE06) used 15 vCPU-hours.", "A calculation may also rest on runs that weren't added for it.", "Its runs, timed or not, include those on its pure end members."]}}